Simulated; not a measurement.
{"formula": "Na5CrBr8", "space_group": "Cmmm", "property": "magnetic ordering temperature, exchange couplings and magnons", "method": {"name": "r²SCAN+U+rVV10 (U = 1 eV on Cr) fit to collinear orders' energies, with a classical Monte Carlo", "program": "The DFT code and UppASD 6.0.2", "known_error": "On oxides and fluorides with a U it was mostly too low, and came within a quarter of the measured ordering temperature for 7 of 9 in our first test but only 1 of 11 in a second, where it gave 0.1 to 2 times the measured one, and it was far too high for a ferromagnetic iodide."}, "notes": ["These values belong to the calculated collinear order, which may well not be the real one, and another order would have others.", "The couplings are from the energies of collinear orders, with the relaxed crystal held. 10 runs were made, in cells of up to 28 atoms. The k-meshes have 16 to 18 points.", "The model leaves out anisotropy, which can hold a collinear order against a small gain.", "The Curie–Weiss temperature is much rougher than an ordering temperature, and can have the wrong sign where couplings compete.", "A coupling's neighbours are the number of such pairs that an atom of its first site has, on average.", "With the same couplings, quantum spins S would have mean-field and Curie–Weiss temperatures (S + 1)/S times as large as these classical ones.", "With a U the couplings and magnons may still be too strong. Classical spins order too low, which can hide that in the temperature.", "The remaining notes are on the crystal's structure and ground state.", "In our tests on five chlorides and bromides, the gap in r²SCAN with a U was up to 1.5 eV too narrow.", "r²SCAN+U+rVV10 can choose the wrong magnetic order, or give one to a crystal that really has none."], "caution": "The crystal's structure or ground state is in some doubt; see the notes after the results.", "structure": {"cell": {"a": 8.196, "b": 11.502, "c": 8.264}, "sites": [["Na", "2a", 0, 0, 0], ["Na", "8m", 0.25, 0.25, 0.2424], ["Cr", "2d", 0, 0, 0.5], ["Br", "4i", 0, 0.2552, 0], ["Br", "4j", 0, 0.2218, 0.5], ["Br", "8o", 0.2216, 0, 0.2854]], "relaxed_in": "r²SCAN+U+rVV10 (U = 1 eV on Cr)", "starting_structure": "a calculated one, made by putting other elements into a structure from the Materials Project or the Crystallography Open Database and relaxing it with the learned potential PET-OMat"}, "values": {"curie_temperature_K": null, "mean_field_temperature_K": null, "curie_weiss_temperature_K": 1.3, "model_keeps_the_order": false, "magnon_bandwidth_meV": null, "mean_spins_with_what_they_induce_μB": {"Cr": 3.0}, "chief_couplings": [{"pair": "Cr–Cr", "distance_Å": 7.06, "neighbours": 4, "J_meV": 0.11}, {"pair": "Cr–Cr", "distance_Å": 8.2, "neighbours": 2, "J_meV": -0.04}, {"pair": "Cr–Cr", "distance_Å": 8.26, "neighbours": 2, "J_meV": -0.03}]}, "ground_state": {"method": "r²SCAN+U+rVV10", "program": "dft", "energy_above_hull_meV_per_atom": 21, "magnetic_order": "ferromagnetic", "kind_of_order_is_decided_in_this_method": false}, "notes_on_the_results": {"notes": ["They are fitted to E = −Σ J e·e over pairs of unit vectors, so a positive J favours parallel spins. There are 3 couplings, out to 8.3 Å, which take in those of longer bonds. The fit misses the energies by 0.02 meV per spin, where those energies span 0.51 meV per spin.", "All of one atom's couplings add up to: Cr +0.33 meV.", "Cooled in UppASD, the model ends in another collinear order, 0.05 meV per spin below this order. That gain is 23.9% of the cooled state's energy. In that state the Cr–Cr pairs at 8.26 Å that are parallel in this order have a mean cosine of −1.00.", "In a classical Monte Carlo (UppASD) the cooled state orders at 1.0 K, against 1.7 K in mean field. Since that state isn't the collinear order that was calculated, neither of its temperatures is given as a value.", "The remaining notes are on the crystal's structure and ground state.", "The magnetic order is undecided, since the lowest states are too close to rank with confidence. The spins lie 7.1 Å or more apart and hardly couple, so they would be paramagnetic at all but the lowest temperatures."]}, "run_times": {"this_property": ["r²SCAN+U+rVV10 single point, 10 runs (28 atoms, spin-polarised): from 7 s (16 k-points) to 20 s (18 k-points) on 16 vCPUs, summing to 2.5 min.", "UppASD, classical Heisenberg Monte Carlo temperature scan with the model's ground state (1 spin and 4 couplings per cell, supercells of some thousands of spins): 33 s on 16 vCPUs (AMD EPYC).", "Together these used 49 vCPU-minutes."]}}